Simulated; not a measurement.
{"formula": "SrGeV2O8", "space_group": "C2/c", "property": "Seebeck coefficient against doping and temperature", "of": {"carriers": "electrons"}, "method": {"name": "Boltzmann equation at a constant relaxation time, on r²SCAN's bands with spin–orbit coupling", "program": "The DFT code and BoltzTraP2 26.3.1", "known_error": "In our only tests with gaps over 1 eV in r²SCAN, on three oxides and TiCoSb, whose gaps reach 2.2 eV, it fell short of all 14 measured coefficients, typically by a third."}, "notes": ["BoltzTraP2 interpolated the bands from 284 k-points that symmetry leaves distinct, and misses further points near the edges by about 2 meV.", "Each mass is that of one parabolic band with as many electrons and the same conductivity or Seebeck coefficient.", "While one sign of carrier conducts, the coefficient depends on how the relaxation time changes with energy, and not on its length. The second set of values has scattering in proportion to the density of states, which in doped crystals missed measurements by more, nearly always falling short, and sometimes had the wrong sign.", "Doping only moves the Fermi level in the static crystal's bands, which is crude at 10²¹ per cm³. Phonon drag and polarons are left out, and whether the crystal can be so doped or so heated isn't calculated.", "The remaining notes are on the crystal's structure and ground state.", "In our tests on thirteen oxides of pentavalent V, the gap in r²SCAN was from 13% narrower than the measured one to 30% wider, and more often wider."], "caution": "Some of these results are doubtful; see the notes after them.", "structure": {"cell": {"a": 16.304, "b": 5.492, "c": 8.427, "beta": 119.12}, "sites": [["Sr", "4e", 0, 0.669, 0.25], ["Ge", "4c", 0.25, 0.25, 0], ["V", "8f", 0.1469, 0.2305, 0.2655], ["O", "8f", 0.0405, 0.28, 0.0954], ["O", "8f", 0.1444, 0.0536, 0.8613], ["O", "8f", 0.1686, 0.4755, 0.414], ["O", "8f", 0.2274, 0.225, 0.1954]], "relaxed_in": "r²SCAN", "starting_structure": "a guess, made by putting other elements into another crystal's structure, and relaxing or resizing it with learned potentials"}, "values": {"net_doping_per_cm3": [1e+18, 1e+19, 1e+20, 1e+21], "seebeck_coefficient_microvolt_per_K": {"300 K": [-734, -536, -338, -149], "600 K": [-786, -588, -389, -189], "900 K": [-804, -605, -406, -204]}, "seebeck_coefficient_with_scattering_by_density_of_states_microvolt_per_K": {"300 K": [-713, -515, -320, -150], "600 K": [-792, -594, -396, -200], "900 K": [-811, -612, -414, -212]}, "seebeck_coefficient_by_axis_microvolt_per_K": {"best conducting": {"300 K": [-743, -544, -347, -160], "600 K": [-794, -595, -396, -195], "900 K": [-807, -609, -410, -207]}, "second": {"300 K": [-718, -520, -322, -126], "600 K": [-768, -569, -371, -171], "900 K": [-792, -593, -394, -194]}, "third": {"300 K": [-702, -504, -305, -109], "600 K": [-757, -559, -360, -164], "900 K": [-793, -594, -396, -199]}}, "conductivity_over_relaxation_time_1e18_per_ohm_m_s": {"300 K": [0.0075, 0.075, 0.74, 6.9], "600 K": [0.0065, 0.065, 0.65, 6.2], "900 K": [0.0056, 0.056, 0.56, 5.3]}, "conductivity_over_relaxation_time_by_axis_1e18_per_ohm_m_s": {"best conducting": {"300 K": [0.016, 0.16, 1.6, 15], "600 K": [0.014, 0.14, 1.4, 14], "900 K": [0.013, 0.13, 1.3, 12]}, "second": {"300 K": [0.0058, 0.058, 0.57, 5.0], "600 K": [0.0043, 0.043, 0.43, 3.9], "900 K": [0.0035, 0.034, 0.34, 3.2]}, "third": {"300 K": [0.0011, 0.011, 0.11, 0.88], "600 K": [0.00075, 0.0075, 0.074, 0.64], "900 K": [0.00059, 0.0059, 0.058, 0.53]}}, "fermi_level_above_the_conduction_band_bottom_eV": {"300 K": [-0.16, -0.1, -0.04, 0.03], "600 K": [-0.37, -0.25, -0.13, 0.0], "900 K": [-0.6, -0.42, -0.24, -0.04]}, "conductivity_mass_in_electron_masses": {"300 K": [3.7, 3.8, 3.8, 4.1], "600 K": [4.3, 4.3, 4.4, 4.5], "900 K": [5.0, 5.0, 5.0, 5.3]}, "seebeck_mass_in_electron_masses": {"300 K": [6.5, 6.5, 6.4, 6.1], "600 K": [4.8, 4.8, 4.8, 4.4], "900 K": [3.7, 3.7, 3.6, 3.3]}, "highest_power_factor_over_relaxation_time_1e10_W_per_m_K2_s": {"300 K": 16, "600 K": 22, "900 K": 22}, "doping_at_that_power_factor_per_cm3": {"300 K": 8e+20, "600 K": 1e+21, "900 K": 1e+21}, "seebeck_coefficient_at_that_power_factor_microvolt_per_K": {"300 K": -164, "600 K": -189, "900 K": -204}, "gap_of_these_bands_eV": 3.54}, "ground_state": {"method": "r²SCAN", "program": "dft", "energy_above_hull_meV_per_atom": 0, "magnetic_order": "none"}, "notes_on_the_results": {"notes": ["The bands have a gap of 3.54 eV, against a gap of 3.54 eV without spin–orbit coupling.", "Within 0.3 eV of their bottom, the conduction bands have minima at a point near k = (0.92, 0.36, 0.02) (2 valleys). Here k is in the reciprocal axes of the conventional cell. Valleys with a barrier of under 15 meV between them count as one.", "The values without an axis are for grains of all orientations side by side. In so low a symmetry the axes are the conductivity's principal ones, which are found anew at each doping and temperature. It can conduct under 5% as well along the third as it does at best, so the coefficient there is of little use.", "The highest power factor is sought among the dopings of 10¹⁷ to 10²¹ per cm³ that give the coefficient the carriers' own sign, and leave the Fermi level within 0.5 eV of the gap. At 600 and 900 K it is still rising at one of those limits."]}, "run_times": {"this_property": ["r²SCAN+SOC single point with band energies, 4 runs (24 atoms, 36 k-points): from 28 s (bands at 36 k-points) to 95 s (bands at 112 k-points) on 16 vCPUs, summing to 4.3 min.", "BoltzTraP2, band interpolation and Boltzmann transport (24 atoms, 25 bands, 284 irreducible k-points): 9 s on 4 vCPUs (AMD EPYC).", "BoltzTraP2, band interpolation and search for valleys (24 atoms, 25 bands, 284 irreducible k-points): 3 s on 4 vCPUs (AMD EPYC).", "Together these used 70 vCPU-minutes."]}}